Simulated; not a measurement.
{"formula": "SrNi(SeO4)2", "space_group": "R-3", "property": "Bader charges", "method": {"name": "r²SCAN+U (U = 2.4 eV on Ni), with Bader's analysis of the density", "program": "our DFT code", "known_error": "In our tests on over 100 crystals, our DFT code's and VASP's mean charges of an element differed by 0.01 e in the median, and by about 0.3 e at most, in perchlorates, where our DFT code's match a calculation with all the electrons."}, "notes": ["Sites are numbered by element in the order of the structure's list, and are given only where an element's atoms differ by 0.05 e or more.", "A Bader charge is not an oxidation state: in a salt it's usually smaller, and in an alloy it also counts how the atoms share the space.", "Our own script averages the atoms' charges, and gives any maximum of the density on a bond between two like atoms of a non-metal or metalloid to those atoms.", "The remaining notes are on the crystal's structure and ground state.", "In our tests on oxides of divalent Mn or Ni, the gap in r²SCAN with a U was mostly too narrow, by up to 1.8 eV.", "r²SCAN+U can choose the wrong magnetic order, or give one to a crystal that really has none."], "caution": "The crystal's structure or ground state is in some doubt; see the notes after the results.", "structure": {"cell": {"a": 4.925, "c": 21.7}, "sites": [["Sr", "3a", 0, 0, 0], ["Ni", "3b", 0, 0, 0.5], ["Se", "6c", 0, 0, 0.244], ["O", "6c", 0, 0, 0.32], ["O", "18f", 0.0028, 0.3239, 0.2234]], "relaxed_in": "r²SCAN+U (U = 2.4 eV on Ni)", "starting_structure": "a calculated one from the Alexandria database"}, "values": {"mean_charges_e": {"Sr": 1.72, "Ni": 1.45, "Se": 2.94, "O": -1.13}, "charges_of_unlike_sites_e": {"O1": -1.17, "O2": -1.12}, "mean_basin_volumes_Å3": {"Sr": 17.6, "Ni": 8.8, "Se": 8.0, "O": 13.7}}, "ground_state": {"method": "r²SCAN+U", "program": "our DFT code", "energy_above_hull_meV_per_atom": 48, "magnetic_order": "ferromagnetic", "kind_of_order_is_decided_in_this_method": false}, "notes_on_the_results": {"notes": ["The remaining notes are on the crystal's structure and ground state.", "The magnetic order is undecided, since the lowest states are too close to rank with confidence.", "The gap depends on the order: in r²SCAN+U and on the same k-points, another state, with opposed spins and no net moment, has a gap that is 0.06 eV wider."]}, "run_times": {"this_property": ["Our DFT code, r²SCAN+U single point with Bader charges (12 atoms, 256 k-points, spin-polarised): 18 s on 16 vCPUs (AMD EPYC)."]}}